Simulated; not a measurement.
{"formula": "Na4In3RuO8", "space_group": "R-3m", "property": "band gap", "method": {"name": "HSE06, without phonons or spin–orbit coupling", "program": "dft", "known_error": "In our one test on a magnet of a 4d or 5d metal HSE06's gap was about 2 eV wider than the measured one, and in 44 magnetic insulators of 3d metals it missed by 0.7 eV on average."}, "notes": ["Whether the gap is direct is left open, since the calculated cell is nearly 4 copies of a smaller one, whose bands it folds together.", "HSE06 with spin–orbit coupling isn't set up here for magnets.", "Spin–orbit coupling, which is left out, may change this gap.", "An atomic sphere holds only a third to three quarters of a 4d or 5d ion's spin.", "The remaining notes are on the crystal's structure and ground state.", "r²SCAN can choose the wrong magnetic order, or give one to a crystal that really has none."], "caution": "Some of these results are doubtful; see the notes after them.", "structure": {"cell": {"a": 6.426, "c": 16.119}, "sites": [["Na", "3a", 0, 0, 0], ["Na", "9e", 0.5, 0, 0], ["In", "9d", 0.5, 0, 0.5], ["Ru", "3b", 0, 0, 0.5], ["O", "6c", 0, 0, 0.2391], ["O", "18h", 0.1615, 0.8385, 0.5699]], "relaxed_in": "r²SCAN", "starting_structure": "a calculated one from the Alexandria database"}, "values": {"band_gap_eV": 1.8, "gap_type": null, "least_direct_gap_eV": null, "band_gap_with_spin_orbit_eV": null, "sizes_of_the_largest_moments_within_atomic_spheres_μB": {"Ru": 0.7}}, "ground_state": {"method": "r²SCAN", "program": "dft", "energy_above_hull_meV_per_atom": 37, "band_gap_eV": 0.36, "magnetic_order": "ferromagnetic", "kind_of_order_is_decided_in_this_method": false}, "notes_on_the_results": {"notes": ["HSE06 can hold up moments and open a false gap in a compound of a 4d or 5d metal that is really a metal, as many ruthenates and molybdates are.", "The remaining notes are on the crystal's structure and ground state.", "The magnetic order is undecided, since the lowest states are too close to rank with confidence.", "The gap depends on the order: in r²SCAN and on the same k-points, another state, with opposed spins and no net moment, has a gap that is 0.24 eV wider.", "The ground state leaves out spin–orbit coupling, which is strong on Ru, and can change or remove the moments, and with them the order and any gap."]}, "run_times": {"this_property": ["HSE06 single point with band energies (16 atoms, 50 k-points, bands at 2 k-points, spin-polarised): 66 s on 16 vCPUs (Intel Xeon)."]}}